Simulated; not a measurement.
{"formula": "Zr6Mn2Pt", "space_group": "Immm", "property": "magnetic ordering temperature, exchange couplings and magnons", "method": {"name": "r²SCAN linear response, with a classical Monte Carlo", "program": "The DFT code and UppASD 6.0.2"}, "notes": ["These values belong to the calculated collinear order, which may well not be the real one, and another order would have others.", "The spins are turned slightly, with all the electrons free to relax, and the energy is mapped on E = −Σ J e·e over pairs of unit vectors, so a positive J favours parallel spins.", "The Curie–Weiss temperature is much rougher than an ordering temperature, and can have the wrong sign where couplings compete.", "A coupling's neighbours are the number of such pairs that an atom of its first site has, on average.", "An element's sites are numbered as they come in the structure.", "The values leave out spin–orbit coupling.", "The remaining notes are on the crystal's structure and ground state.", "r²SCAN can give a metal moments that are too large, or that the real one lacks, and can choose the wrong order."], "structure": {"cell": {"a": 8.932, "b": 8.708, "c": 9.268}, "sites": [["Zr", "8l", 0, 0.3048, 0.2422], ["Zr", "8m", 0.2115, 0, 0.1715], ["Zr", "8n", 0.2893, 0.3168, 0], ["Mn", "4g", 0, 0.1488, 0], ["Mn", "4i", 0, 0, 0.3633], ["Pt", "2b", 0, 0.5, 0.5], ["Pt", "2d", 0.5, 0, 0.5]], "relaxed_in": "r²SCAN", "starting_structure": "a calculated one from the Alexandria database"}, "values": {"curie_temperature_K": 395, "mean_field_temperature_K": 714, "curie_weiss_temperature_K": 713, "model_keeps_the_order": true, "magnon_bandwidth_meV": 294, "spin_wave_stiffness_meV_Å2": 941, "exchange_stiffness_pJ_per_m": 5.0, "mean_spins_with_what_they_induce_μB": {"Mn1": 1.56, "Mn2": 2.56}, "chief_couplings": [{"pair": "Mn2–Mn2", "distance_Å": 2.53, "neighbours": 1, "J_meV": 93.5}, {"pair": "Mn1–Mn1", "distance_Å": 2.59, "neighbours": 1, "J_meV": -14.4}, {"pair": "Mn1–Mn1", "distance_Å": 6.12, "neighbours": 1, "J_meV": 23.8}, {"pair": "Mn1–Mn1", "distance_Å": 8.71, "neighbours": 2, "J_meV": -10.4}, {"pair": "Mn1–Mn2", "distance_Å": 3.61, "neighbours": 2, "J_meV": 46.1}, {"pair": "Mn1–Mn2", "distance_Å": 6.04, "neighbours": 2, "J_meV": 7.9}, {"pair": "Mn1–Mn2", "distance_Å": 7.31, "neighbours": 4, "J_meV": 2.1}]}, "ground_state": {"method": "r²SCAN", "program": "dft", "energy_above_hull_meV_per_atom": 112, "magnetic_order": "ferromagnetic"}, "notes_on_the_results": {"notes": ["In this calculation it is a metal. The moments on Zr1 (0.40 μB), Zr2 (0.44 μB), Zr3 (0.52 μB) and Pt2 (0.12 μB) count as induced, and not as spins. Induced moments are by Hirshfeld's partitioning. The spins of Mn2 are given the atoms' own moments, by Hirshfeld's partitioning, since the DFT code's figure for the moment that turns with each is much smaller, or of the other sign. The magnons depend on that choice, and are rough.", "All of one atom's couplings add up to: Mn1 +119, Mn2 +227 meV. The model fades them out between 12 and 24 Å, and each sum is of the faded ones, though the chief couplings are given whole.", "In the model this order is stable against every small turn, so no spiral, canting or other order lies lower.", "The magnons are from linear spin-wave theory without anisotropy. Their stiffness is the geometric mean of three principal values that run from 680 to 1500 meV Å². The stiffness is for the crystal's own net moment, which is 0.58 times the sum of the model's spins. The higher magnons would be broadened by the electrons' spin flips.", "The response is on a k-mesh of 256 points, with a smearing of 0.1 eV.", "A metal's distant couplings converge slowly. In our test on 142 metals of up to 16 atoms, by the force theorem, a k-mesh 1.5 times as fine, with the couplings faded out by 36 Å, changed the mean-field temperature by a median 1%. It changed those stiffnesses and magnon speeds that we would give as values by a median 3%, and one in ten by over 14%, and it reversed the order's stability against small turns in 9 of the metals."]}, "run_times": {"this_property": ["r²SCAN single point (18 atoms, 45 k-points, spin-polarised, light settings): 27 s on 4 vCPUs (Intel Xeon).", "r²SCAN single point with exchange couplings (18 atoms, 256 k-points, spin-polarised): 25 min on 16 vCPUs (Intel Xeon).", "UppASD, classical Heisenberg Monte Carlo temperature scan with the model's ground state and spin waves (4 spins and 1,291 couplings per cell, supercells of some thousands of spins): 8.0 min on 2 vCPUs (Intel Xeon).", "Together these used 7.0 vCPU-hours."]}}